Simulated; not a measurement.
{"formula": "MgFe2Rh4Al", "space_group": "P4/mmm", "property": "magnetic moments under pressure", "method": {"name": "r²SCAN, from cells of slightly less and more volume with the shape and atoms relaxed, at 0 K", "program": "dft", "known_error": "In our tests of r²SCAN on three strongly magnetic metals, the net moment's fall with pressure was within 12% of the measured one in two of them, but three times too small in YFe₂, and in 29 crystals whose d ln m/d ln V was 1 or more, another meta-GGA found no magnetic order in half, and typically differed by a factor of two in the rest."}, "notes": ["The remaining notes are on the crystal's structure and ground state.", "r²SCAN can give a metal moments that are too large, or that the real one lacks, and can choose the wrong order."], "values": {"log_moment_slope_with_log_volume": 0.26, "hydrostatic_bulk_modulus_GPa": 195}, "structure": {"cell": {"a": 4.245, "c": 6.023}, "sites": [["Mg", "1a", 0, 0, 0], ["Fe", "1b", 0, 0, 0.5], ["Fe", "1c", 0.5, 0.5, 0], ["Rh", "4i", 0, 0.5, 0.256], ["Al", "1d", 0.5, 0.5, 0.5]], "relaxed_in": "r²SCAN", "starting_structure": "a calculated one from the Open Quantum Materials Database"}, "ground_state": {"method": "r²SCAN", "program": "dft", "energy_above_hull_meV_per_atom": 0, "magnetic_order": "ferromagnetic"}, "notes_on_the_results": {"notes": ["With 2% less and more volume (steps of 0.02 in ln V), and the shape and atoms relaxed, in the same magnetic order, the pressure changes by +4.08 and −3.71 GPa, which is a bulk modulus of 195 GPa. Each 1% of volume changes a by 0.32% and c by 0.35%.", "The integral of the spin density's size, which is 1.27 μB per atom, changes by −0.52% when squeezed and by +0.53% when stretched, so d ln m/d ln V is 0.26. The net moment changes by −0.005 and +0.006 μB per formula unit."]}, "run_times": {"this_property": ["r²SCAN relaxation in a fixed cell, 5 runs (8 atoms, 768 k-points, spin-polarised): from 11 s (1 step) to 20 s (3 steps) on 16 vCPUs (AMD EPYC), summing to 72 s."]}}